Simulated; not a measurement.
{"formula": "Pd2AsO6", "space_group": "P4_2/mnm", "property": "optical response and colour of a metal", "method": {"name": "r²SCAN", "program": "dft", "known_error": "In our tests on 21 metals, its reflectance near 633 nm missed the measured one by 4 percentage points in the median, but by 19 to 28 in copper, TiN and AuAl₂, and in an earlier test by 38 in VN."}, "notes": ["The spectrum is that of independent particles, without local fields or spin–orbit coupling. The free electrons' damping isn't calculated, but taken as 0.1 eV. The transitions between bands are smeared by 0.1 eV, and their lifetimes, which would smooth peaks and dips, are left out.", "A reflectance is a flat surface's at normal incidence, and the colour is that of its mirror reflection in daylight. They and ε are means over polarisations. The film is free-standing and has that mean ε, and the sunlight is AM1.5G. The sphere is far smaller than the wavelength, and a value for a range is a mean over photon energy. The dip is the lowest clear local minimum from 390 to 750 nm, and its place is only rough.", "The lowest plasmon is taken as the first energy at which ε₁ rises through zero with an ε₂ under 2, or under 5 if that zero is sharp."], "values": {"unscreened_plasma_energy_of_free_electrons_eV": 2.5, "least_unscreened_plasma_energy_over_polarisations_eV": 1.71, "polarisation_of_plasmon_and_onset": "across c", "lowest_plasmon_eV": null, "interband_onset_eV": null, "reflectance_percent": {"450 nm": 30, "550 nm": 28, "633 nm": 24, "650 nm": 27}, "permittivity_at_633_nm": {"ε1": 3.7, "ε2": 4.1}, "dip_in_reflectance": {"wavelength_nm": 610, "reflectance_percent": 22}, "interband_ε2": {"0.5 eV": 6.0, "0.75 eV": 15, "1 eV": 19, "1.25 eV": 14, "1.5 eV": 11, "2 eV": 3.9, "3 eV": 6.4, "5 eV": 5.7}, "colour_CIELAB": {"L*": 59, "a*": -5, "b*": -5, "C*": 7}, "sunlight_absorbed_by_an_opaque_piece_percent": 63, "daylight_through_a_10_nm_film_percent": 56, "width_of_hyperbolic_range_eV": 0.05, "absorption_of_a_small_sphere_in_water_um2_per_um3": {"400 to 700 nm": 15, "700 to 1350 nm": 10}, "mean_interband_ε2_from_800_to_2500_nm": 14}, "structure": {"cell": {"a": 4.54, "c": 9.081}, "sites": [["Pd", "4e", 0, 0, 0.3324], ["As", "2a", 0, 0, 0], ["O", "4f", 0.2945, 0.2945, 0], ["O", "8j", 0.3128, 0.3128, 0.3435]], "relaxed_in": "r²SCAN", "starting_structure": "a calculated one from the Alexandria database"}, "ground_state": {"method": "r²SCAN", "program": "dft", "energy_above_hull_meV_per_atom": 31, "magnetic_order": "none"}, "notes_on_the_results": {"notes": ["The free electrons' plasma energy is 2.50 eV (2.8 across c and 1.7 along c). The plasmon is given for light polarised across c, where the crystal conducts best. That polarisation's ε₁ first rises through zero at 0.61 eV, but with an ε₂ of 9.1 that is too damped to count as a plasmon. That polarisation has no plasmon up to 24 eV. By axis, the lowest plasmons are: none under 8 eV (a zero at 0.61 eV is too damped) across c and 7.85 eV (a zero at 0.32 eV is too damped) along c.", "Up to 8 eV, the mean ε₂ of the transitions between bands has local peaks of 23 at 0.9 eV and 10 at 4.4 eV. For light polarised across c, the ε₂ of the transitions between bands is already over 1 at 0.3 eV, the lowest energy that is looked at, so no onset is given.", "At 633 nm, depending on the polarisation, it reflects 23% across c and 26% along c, a contrast of 3 points.", "Between 0.5 and 5 eV, a small sphere of it in water absorbs with its most prominent peak at 1.80 eV, where its cross-section for each volume is 21 μm² per μm³ and ε is −1.2 + 6.0i for the polarisation that absorbs most. By 5 eV that cross-section has risen further, to 80. The sphere's plasmon needs ε₁ near −3.5 and a small ε₂.", "From 0.45 eV to 0.50 eV the crystal is hyperbolic: ε₁ is negative for one polarisation and positive for another, and in both larger in size than ε₂. The loss matters least at 0.47 eV, where ε is −15 + 12i across c and 13 + 11i along c. Its lower end is set by the positive ε₁, and just beyond it ε is 11 + 11i along c. Its upper end is set by the negative ε₁, and just beyond it ε is −10 + 11i across c."]}, "run_times": {"this_property": ["r²SCAN single point with independent-particle optics (18 atoms, 300 k-points, 75-point k-mesh for the optics, 171 bands, k·p interpolation between the k-points): 1.7 min on 4 vCPUs (Intel Xeon)."]}}